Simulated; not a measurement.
{"formula": "Zr3TeCl7", "space_group": "P3m1", "property": "one free layer's structure and bands, and the energy to peel it off the crystal", "method": {"name": "r²SCAN+rVV10, with HSE06 for the gap that is marked so", "program": "dft", "known_error": "Layers with moments or a Hubbard U are all but untested against measurement, and in our tests of r²SCAN+rVV10 on others its exfoliation energies lay within the wide scatter of measurements for three crystals and 35% under the one measurement for a fourth, the gaps of 11 monolayers were on average a fifth narrower than tunnelling spectra give on a substrate (which itself narrows them), and the ionisation energies of three dichalcogenides were within 0.15 eV of the usual values on a substrate, so that with the narrow gaps their affinities came out 0.4 to 0.6 eV too large, while wide-gap BN's ionisation energy was 1.5 eV too small. Those tests were all without HSE06."}, "notes": ["The gap is called direct or indirect in the zone of the layer's magnetic cell.", "X lies along the layer's a, and Y along its b.", "The layer is polar, so its ionisation energies and affinities are for its lower face and then its upper one, by the heights in its structure.", "The layer's other figures leave out spin–orbit coupling.", "The free layer keeps the order of spins that it has within the crystal, and no other was tried.", "The crystal's spins or orbitals distort it. The bulk structure given here averages that out, but the layer keeps it, and its strain and contacts are counted from the distorted crystal.", "The shortest contact between the crystal's layers is Te–Cl.", "The layer was relaxed with about 14 Å of vacuum between its images, keeping its symmetry, and wasn't tested for distortions or unstable vibrations. Its cell is converged to about 0.3% by its stress, with any steps made between relaxations in fixed cells.", "The space group and the ground state are the bulk crystal's, as are the sizes of the errors in the later notes, though their warnings about the method hold for the layer too.", "The remaining notes are on the crystal's structure and ground state.", "Without a U, the gap in r²SCAN+rVV10 of a compound with moments on an open d shell can be several times too narrow.", "r²SCAN+rVV10 can choose the wrong magnetic order, or give one to a crystal that really has none."], "caution": "Some of these results are doubtful; see the notes after them.", "structure": {"free_layer": {"layer_group_in_its_standard_setting": "p3m1", "cell": {"a": 7.33, "b": 12.673, "gamma": 90.0}, "columns": ["element", "x", "y", "height_Å", "moment_within_its_sphere_μB"], "atoms": [["Zr", 0.0, 0.1503, 0.26, -0.49], ["Zr", 0.5, 0.6503, 0.26, 0.49], ["Zr", 0.2246, 0.9245, 0.261, -0.5], ["Zr", 0.2753, 0.4245, 0.261, 0.5], ["Zr", 0.7247, 0.4245, 0.261, 0.5], ["Zr", 0.7753, 0.9245, 0.261, -0.5], ["Te", 0.0, 0.0, -1.834, 0.01], ["Te", 0.5, 0.5, -1.834, -0.01], ["Cl", 0.2465, 0.2509, -1.036, 0.0], ["Cl", 0.2535, 0.7509, -1.036, 0.0], ["Cl", 0.7465, 0.7509, -1.036, 0.0], ["Cl", 0.7535, 0.2509, -1.036, 0.0], ["Cl", 0.0, 0.4968, -1.024, 0.01], ["Cl", 0.5, 0.9968, -1.024, -0.01], ["Cl", 0.0, 0.3334, 1.701, 0.01], ["Cl", 0.5, 0.8334, 1.701, -0.01], ["Cl", 0.244, 0.0813, 1.831, -0.01], ["Cl", 0.256, 0.5813, 1.831, 0.01], ["Cl", 0.744, 0.5813, 1.831, 0.01], ["Cl", 0.756, 0.0813, 1.831, -0.01], ["Cl", 0.0, 0.8363, 1.834, -0.01], ["Cl", 0.5, 0.3363, 1.834, 0.01]], "relaxed_in": "r²SCAN+rVV10"}, "bulk_crystal": {"cell": {"a": 7.306, "c": 6.601}, "sites": [["Zr", "3d", 0.1509, 0.8491, 0], ["Te", "1a", 0, 0, 0.3134], ["Cl", "1b", "1/3", "2/3", 0.7786], ["Cl", "3d", 0.4964, 0.5036, 0.2015], ["Cl", "3d", 0.8341, 0.1659, 0.7661]], "relaxed_in": "r²SCAN+rVV10", "starting_structure": "a calculated one from the Alexandria database"}}, "values": {"exfoliation_energy_meV_per_Å2": 9.6, "exfoliation_energy_meV_per_atom": 40, "exfoliation_energy_from_a_better_stacking_meV_per_Å2": 9.9, "layer_band_gap_eV": 0.75, "layer_gap_is_direct": null, "layer_least_direct_gap_eV": 0.79, "layer_least_direct_gap_at": "X", "layer_band_gap_hse06_eV": 0.62, "layer_band_gap_with_spin_orbit_eV": 0.74, "layer_ionisation_energy_eV": [5.35, 5.11], "layer_electron_affinity_eV": [4.6, 4.37], "layer_step_in_vacuum_level_eV": 0.23, "layer_magnetic_order": "antiferromagnetic", "layer_thickness_between_outermost_nuclei_Å": 3.67, "layer_strain_when_freed_percent": {"least": 0.2, "greatest": 0.3}, "layer_spacing_in_the_crystal_Å": 6.6, "shortest_contact_between_layers_Å": 3.65}, "ground_state": {"method": "r²SCAN+rVV10", "program": "dft", "energy_above_hull_meV_per_atom": 5, "magnetic_order": "antiferromagnetic"}, "notes_on_the_results": {"notes": ["By an estimate from runs of rigid layers, the crystal would gain 0.3 meV/Å² by sliding its layers to another stacking.", "The layer's gap comes out indirect, with its valence top at X and its conduction bottom at Y, but by under 0.1 eV, too little for the method to settle.", "In HSE06, by the DFT code, at the same positions and without spin–orbit coupling or a dipole correction, the layer's gap is 0.62 eV. The crystal's gap in HSE06 is 1.17 eV.", "In the DFT code's r²SCAN+rVV10, with no dipole correction, the layer's gap is 0.74 eV with spin–orbit coupling and 0.75 eV without. The run with the coupling was started with the spins along the layer's normal.", "The cell given is the layer's magnetic one, with 2 times the area of its chemical cell.", "The remaining notes are on the crystal's structure and ground state.", "In its magnetic order, a distortion shifts atoms by up to 0.01 Å, which is averaged out in the structure that is given."]}, "run_times": {"this_property": ["r²SCAN+rVV10 single point, 11 runs (22 atoms, spin-polarised): from 36 s to 1.7 min (both of those: 90 k-points) on 16 vCPUs (Intel Xeon), summing to 10 min.", "r²SCAN+rVV10 relaxation in a fixed cell, 4 runs (22 atoms, 15 k-points, spin-polarised, cell with vacuum): from 40 s (5 steps) to 49 s (6 steps) on 16 vCPUs (Intel Xeon), summing to 2.9 min.", "r²SCAN+rVV10 single point with band energies, 5 runs (22 atoms, spin-polarised, cell with vacuum): from 72 s (8 k-points, bands at 14 k-points) to 3.8 min (15 k-points, bands at 49 k-points) on 16 vCPUs (Intel Xeon), summing to 11 min.", "HSE06 single point with band energies, 2 runs (22 atoms, spin-polarised): 73 s (4 k-points, bands at 1 k-point, cell with vacuum) and 82 s (18 k-points, bands at 2 k-points) on 32 vCPUs (Intel Xeon).", "r²SCAN+rVV10+SOC single point with band energies (22 atoms, 8 k-points, bands at 14 k-points, cell with vacuum): 2.6 min on 16 vCPUs (Intel Xeon).", "Together these used 8.5 vCPU-hours."]}}